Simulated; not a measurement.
{"formula": "La5RhAg4", "space_group": "P4/mmm", "property": "plasma frequency and Fermi velocity", "method": {"name": "r²SCAN", "program": "The DFT code and BoltzTraP2 26.3.1", "known_error": "In our tests on 28 metals, its plasma frequencies missed the measured ones by 13% in the median and were mostly too high, most of all in the magnets Fe and FeSn, at 1.7 and 2.6 times the measured."}, "notes": ["BoltzTraP2 interpolated the bands from 546 irreducible k-points. The sums over the Fermi surface are at 300 K, without spin–orbit coupling. The plasma frequency is Drude's, unscreened. All electrons are taken to have one mean free path λ, which isn't calculated. Correlations that make electrons heavier are left out."], "values": {"plasma_frequency_eV": 3.92, "rms_fermi_velocity_1e5_m_per_s": 4.29, "resistivity_times_mean_free_path_1e-16_ohm_m2": 14.7, "lowest_plasma_frequency_eV": 3.52, "highest_plasma_frequency_eV": 4.1, "resistivity_times_mean_free_path_along_best_axis_1e-16_ohm_m2": 13.4, "resistivity_times_mean_free_path_along_worst_axis_1e-16_ohm_m2": 18.5}, "structure": {"cell": {"a": 3.725, "c": 19.232}, "sites": [["La", "1a", 0, 0, 0], ["La", "2g", 0, 0, 0.2049], ["La", "2g", 0, 0, 0.4132], ["Rh", "1d", 0.5, 0.5, 0.5], ["Ag", "2h", 0.5, 0.5, 0.1028], ["Ag", "2h", 0.5, 0.5, 0.3061]], "relaxed_in": "r²SCAN", "starting_structure": "a calculated one from the Alexandria database"}, "ground_state": {"method": "r²SCAN", "program": "dft", "energy_above_hull_meV_per_atom": 41, "magnetic_order": "none"}, "notes_on_the_results": {"notes": ["The plasma frequency is 4.10 eV in the ab plane and 3.52 along c, with a root mean square of 3.92. On their own k-mesh, these sums have 0.85 states per eV and atom at the Fermi level.", "The resistivity times λ is 13.4 × 10⁻¹⁶ Ω m² in the ab plane and 18.5 along c, with a harmonic mean of 14.7."]}, "run_times": {"this_property": ["r²SCAN single point with band energies (10 atoms, 162 k-points, bands at 45 k-points): 23 s on 4 vCPUs (AMD EPYC).", "r²SCAN single point with band energies, 6 runs (10 atoms, 162 k-points): from 12 s (bands at 100 k-points) to 34 s (bands at 320 k-points) on 16 vCPUs (AMD EPYC), summing to 2.7 min.", "BoltzTraP2, band interpolation and Boltzmann transport, 4 runs (10 atoms, 9 bands): from 4 s (45 irreducible k-points) to 5 s (546 irreducible k-points) on 4 vCPUs (AMD EPYC), summing to 17 s.", "Together these used 45 vCPU-minutes."]}}